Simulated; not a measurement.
{"material": "ZrO2 with Ga on 12.5% of the cation sites and compensating vacancies on 3.12% of the O sites, as a (001) film at +2% biaxial strain", "series": ["ZrO2 with 2n Ga on cation sites and n anion vacancies, in a cell of 32 formula units, as a (001) film at +2% strain: the number n changes", "Fluorite oxides with 4 Ga on cation sites and 2 anion vacancies, in a cell of 32 formula units, as a (001) film at +2% strain: the host changes", "ZrO2 with 4 X on cation sites and 2 anion vacancies, in a cell of 32 formula units, as a (001) film at +2% strain: the element X changes", "ZrO2 with 4 Ga on cation sites and 2 anion vacancies, in a cell of 32 formula units, as a (001) film: the strain changes"], "method": "Plane-wave PAW DFT in our DFT code, with static nuclei, in a neutral periodic cell of 32 formula units, Zr28Ga4O62. Structures were searched with the learned potential PET-MAD, which also proposed the steps, and relaxed on r²SCAN+rVV10's forces at the k-point (¼, ¼, ¼). Values in r²SCAN, PBEsol and LDA are each relaxed again in that functional, on its own lattice, and HSE06's are single points on the r²SCAN+rVV10 structures. Energies, gaps and charges are taken on four k-points that include Γ, after a search for lower electronic states, which also tries spin in the main method, and in the others if the gap is narrow. A gap is between the last filled and the first empty level there, a defect's included. The smooth cutoff is centred at 570 eV, or 510 eV in HSE06. The film is a bulk cell with no surfaces, whose plane is held at this strain from the same composition's stress-free polar phase (positive is tensile). It can stretch and shear out of that plane. The polar phase's long axis is a, its polar and spacer layers alternate along b, and its polar axis is c. Space groups are those of the pure oxides. Each phase was tested for a plateau by relaxing its atoms further, towards 0.001 eV/Å, and then its cell if they moved, and any fall of over 0.5 meV per formula unit was kept. The cations are in one fixed quasi-random arrangement. Coordinations are Hoppe's effective ones, with their weighted bond lengths. PET-MAD tried each compensating vacancy or guest anion on each site in turn, separately in each stress-free phase. With several such vacancies that reaches only a few of their arrangements, so a phase's lowest one may lie several to tens of meV per formula unit under the one that is given. The search for the tetragonal phase leans against forms in which Hf and Zr lose their eighth bond, and of two searches for a sevenfold phase, one that keeps it whole is preferred to one that half collapses. Each rival phase is clamped to the same plane, in the lowest of the orientations that fit it best. The polar phase has the film's named orientation, and is listed again in its own lowest one, which is the fair match for its rivals. Lattices are in the first one's axes. The orientations that are tried follow the pure phase's shape and symmetry, so with dopants or vacancies an untried one can lie lower. The other methods keep the main one's orientations, which needn't be their lowest, as the functionals differ in how far they favour a denser one. A phase that wasn't found may last in an orientation that fits less well. Two cells' levels are lined up by the mean electrostatic potential at their O atoms. There is no vibrational, surface or interface energy.", "known_errors": ["The checks against measurements give mean differences, for r²SCAN+rVV10 unless another method is named. Our marks were set beforehand. A value's is in brackets, and changes between compositions or stresses have to be within 50% of their size, with 80% going the right way.", "The polar phase's lattice constants, against measured ones of HfO2 with Ce, Y or Zr and of ZrO2: 0.6% off on 16 values (mark 1%). This met our marks.", "The HSE06 gap, against a film of Hf0.5Zr0.5O2: 6% too high on 1 value (mark 10%). This met our marks.", "The tetragonal phase's energy over the monoclinic's at 0 K, against the heats of that change in hot HfO2 and ZrO2: 28% too high on 2 values (mark 30%); the change is 98% off. This missed our marks.", "Whether the dopants with which one lab found a high remanent polarisation (Y, La, Sr, Ba, Nd, Sm and Er) favour polar over monoclinic HfO2, at 6.25%, more than those with a low one (Al, Ga, In, Mg, Co and Ni): 42 of 42 pairs go the right way. This met our marks. The order within either group wasn't tested.", "Which way HfO2's phases move with more Y, Sr, Ba, Mg or Ce, against experiment: 5 of 6 go the right way. This met our marks. The wrong one is Mg's.", "Other dopants weren't checked, nor the effects of vacancies or strain.", "VASP's r²SCAN+rVV10 differs by 6% on 23 energies (of 36 meV per formula unit on average).", "In undoped crystals, on 33 energies (of 47 meV per formula unit on average), the differences from the RPA are 6% for r²SCAN+rVV10, 33% for r²SCAN, 13% for PBEsol, 35% for LDA and 50% for HSE06.", "A doped cell's stress-free phases are searched twice, the second time harder. So a lower form may remain.", "Another quasi-random arrangement of the dopants changed 84 energies between phases by 24% on average, and 28 meV per formula unit at most."], "doubts": ["Some of these results are doubtful; see the notes after them."], "energy_over_the_monoclinic_phase_meV_per_formula_unit": {"antipolar orthorhombic (Pbca)": {"r²SCAN+rVV10": 67.9, "r²SCAN": 90.4, "PBEsol": 82.0, "LDA": 66.1, "HSE06": 107.4, "methods_agree_on_the_sign": "yes"}, "best-oriented polar": {"r²SCAN+rVV10": 15.9, "r²SCAN": 25.8, "PBEsol": 31.8, "LDA": 24.6, "HSE06": 34.7, "methods_agree_on_the_sign": "yes"}}, "lowest_of_these": {"r²SCAN+rVV10": "monoclinic", "r²SCAN": "monoclinic", "PBEsol": "monoclinic", "LDA": "monoclinic", "HSE06": "monoclinic", "note": "In r²SCAN+rVV10 a cell that isn't counted as its phase lies lower still: the tetragonal start's end."}, "phases": {"polar orthorhombic (Pca2₁)": {"search": "PET-MAD relaxed 1 start, of which 0 kept this phase, and r²SCAN+rVV10 refined 1.", "not_found": "In r²SCAN+rVV10 it relaxed to a structure nearer to the tetragonal phase. It ended 0.35 Å rms from the pure tetragonal phase, with 1 atom over 0.7 Å from its sites, and 24% of the way to the monoclinic phase. That end lies at +8.9 meV per formula unit from the monoclinic phase."}, "monoclinic (P2₁/c)": {"search": "PET-MAD relaxed 30 starts, of which 30 kept this phase, and r²SCAN+rVV10 refined 3.", "r²SCAN+rVV10": {"a_b_c_A": [5.367, 5.144, 5.088], "angles_deg": [89.4, 98.7, 90.0], "volume_per_cation_site_A3": 34.71, "by_element": {"Ga": {"coordination": 5.1, "bond_A": 1.977, "bader_charge_e": 2.0}, "Zr": {"coordination": 6.4, "bond_A": 2.131, "bader_charge_e": 2.68}, "O": {"coordination": 3.3, "bond_A": 2.113, "bader_charge_e": -1.34}}, "mean_stress_in_the_plane_GPa": 1.2}, "r²SCAN": {"a_b_c_A": [5.389, 5.155, 5.108], "angles_deg": [89.6, 98.3, 90.0]}, "PBEsol": {"a_b_c_A": [5.354, 5.137, 5.084], "angles_deg": [89.4, 99.2, 90.0]}, "LDA": {"a_b_c_A": [5.295, 5.103, 5.041], "angles_deg": [89.4, 99.2, 90.0]}, "gap_eV": {"r²SCAN+rVV10": 4.05, "r²SCAN": 3.99, "PBEsol": 3.5, "LDA": 3.52, "HSE06": 5.14}, "lowest_sites_found": [{"what": "anion vacancy", "bonded_sites": ["Ga", "Ga", "Zr", "Zr"], "nearest_dopant_A": 2.2, "nearest_vacancy_A": 2.9}, {"what": "anion vacancy", "bonded_sites": ["Ga", "Zr", "Zr"], "nearest_dopant_A": 2.1, "nearest_vacancy_A": 2.9}]}, "antipolar orthorhombic (Pbca)": {"search": "PET-MAD relaxed 18 starts, of which 18 kept this phase, and r²SCAN+rVV10 refined 2.", "r²SCAN+rVV10": {"a_b_c_A": [5.367, 5.144, 4.917], "angles_deg": [90.0, 90.3, 90.0], "volume_per_cation_site_A3": 33.93, "by_element": {"Ga": {"coordination": 5.4, "bond_A": 2.023, "bader_charge_e": 1.99}, "Zr": {"coordination": 6.5, "bond_A": 2.152, "bader_charge_e": 2.68}, "O": {"coordination": 3.3, "bond_A": 2.134, "bader_charge_e": -1.34}}, "mean_stress_in_the_plane_GPa": 8.0}, "r²SCAN": {"a_b_c_A": [5.389, 5.155, 4.936], "angles_deg": [90.0, 90.4, 90.0]}, "PBEsol": {"a_b_c_A": [5.354, 5.137, 4.91], "angles_deg": [90.1, 90.3, 90.0]}, "LDA": {"a_b_c_A": [5.295, 5.103, 4.874], "angles_deg": [90.1, 90.1, 90.0]}, "gap_eV": {"r²SCAN+rVV10": 4.02, "r²SCAN": 4.05, "PBEsol": 3.54, "LDA": 3.52, "HSE06": 5.11}, "lowest_sites_found": [{"what": "anion vacancy", "bonded_sites": ["Ga", "Zr", "Zr"], "nearest_dopant_A": 2.2, "nearest_vacancy_A": 2.9}, {"what": "anion vacancy", "bonded_sites": ["Ga", "Ga", "Zr", "Zr"], "nearest_dopant_A": 2.2, "nearest_vacancy_A": 2.9}]}, "tetragonal (P4₂/nmc)": {"search": "PET-MAD relaxed 1 start, of which 0 kept this phase, and r²SCAN+rVV10 refined 1.", "not_found": "In r²SCAN+rVV10 it relaxed to a structure nearer to the monoclinic phase. It ended 0.20 Å rms from the pure monoclinic phase, with 0 atoms over 0.7 Å from its sites, and 14% of the way to the polar phase. That end lies at -13.0 meV per formula unit from the monoclinic phase."}, "best-oriented polar": {"search": "PET-MAD relaxed 18 starts, of which 18 kept this phase, and r²SCAN+rVV10 refined 3.", "r²SCAN+rVV10": {"a_b_c_A": [5.367, 5.144, 4.987], "angles_deg": [89.5, 91.1, 90.0], "volume_per_cation_site_A3": 34.42, "by_element": {"Ga": {"coordination": 5.0, "bond_A": 1.959, "bader_charge_e": 2.0}, "Zr": {"coordination": 6.2, "bond_A": 2.133, "bader_charge_e": 2.68}, "O": {"coordination": 3.1, "bond_A": 2.109, "bader_charge_e": -1.34}}, "mean_stress_in_the_plane_GPa": 4.8}, "r²SCAN": {"a_b_c_A": [5.389, 5.155, 5.003], "angles_deg": [89.4, 91.2, 90.0]}, "PBEsol": {"a_b_c_A": [5.354, 5.137, 4.979], "angles_deg": [89.5, 91.1, 90.0]}, "LDA": {"a_b_c_A": [5.295, 5.103, 4.939], "angles_deg": [89.6, 91.0, 90.0]}, "gap_eV": {"r²SCAN+rVV10": 4.24, "r²SCAN": 4.27, "PBEsol": 3.74, "LDA": 3.74, "HSE06": 5.37}}, "non-polar orthorhombic (Pbcn)": {"not_found": "It wasn't found without stress, so it wasn't tried as a film."}}, "r²SCAN+rVV10_structure_of_the_polar_start's_end": {"cell_A": [[10.734, 0.0, 0.0], [0.0, 10.288, 0.0], [1.129, 0.133, 10.095]], "fractional_positions": {"Ga": "0.0016 0.9918 0.0124; 0.2453 0.5205 0.2576; 0.5113 0.4750 0.5128; 0.5311 0.6868 0.7425", "Zr": "0.0104 0.9970 0.5089; 0.9759 0.2308 0.2361; 0.9782 0.2374 0.7407; 0.0039 0.4847 0.0039; 0.9937 0.4936 0.4970; 0.9979 0.7465 0.2514; 0.0276 0.7434 0.7736; 0.2378 0.0384 0.2390; 0.2201 0.0331 0.7624; 0.2562 0.2882 0.0222; 0.2389 0.2841 0.5038; 0.2730 0.5157 0.7681; 0.2605 0.7549 0.0172; 0.2332 0.7501 0.4848; 0.5160 0.0086 0.0430; 0.5202 0.9697 0.5265; 0.4973 0.2486 0.2778; 0.4713 0.2315 0.7477; 0.5086 0.5042 0.0106; 0.5056 0.7190 0.2769; 0.7374 0.0000 0.2581; 0.7286 0.0089 0.7636; 0.7410 0.2679 0.0059; 0.7480 0.2566 0.5117; 0.7561 0.5018 0.2704; 0.7748 0.5168 0.7726; 0.7654 0.7551 0.0158; 0.7792 0.7573 0.5305", "O": "0.1420 0.1411 0.1158; 0.0767 0.1321 0.3655; 0.1342 0.1351 0.6181; 0.0593 0.1035 0.8675; 0.0890 0.3758 0.1360; 0.1587 0.4138 0.3842; 0.0807 0.3774 0.6253; 0.1600 0.3862 0.8896; 0.1635 0.6414 0.1588; 0.0851 0.6572 0.4086; 0.1810 0.6379 0.6511; 0.1192 0.6297 0.9040; 0.0926 0.8812 0.1178; 0.1709 0.8991 0.3735; 0.1119 0.8807 0.6305; 0.2086 0.8631 0.8569; 0.3980 0.1559 0.1286; 0.3219 0.1505 0.3700; 0.3884 0.0779 0.6414; 0.3125 0.1506 0.8770; 0.3427 0.4186 0.1385; 0.4118 0.3737 0.4134; 0.3241 0.3442 0.6620; 0.4121 0.3856 0.8873; 0.4261 0.6662 0.1117; 0.3363 0.6284 0.3574; 0.4319 0.5876 0.6365; 0.3744 0.6487 0.8734; 0.3449 0.9137 0.0960; 0.4110 0.8402 0.4435; 0.6458 0.1255 0.1291; 0.5715 0.0957 0.3750; 0.6396 0.1081 0.6240; 0.5654 0.1192 0.8757; 0.5872 0.3723 0.1292; 0.6620 0.3431 0.3623; 0.5832 0.3498 0.6159; 0.6594 0.3908 0.8854; 0.6628 0.6244 0.1442; 0.5950 0.5884 0.3877; 0.6804 0.6146 0.6374; 0.6242 0.6380 0.8861; 0.5808 0.8865 0.1853; 0.6727 0.8689 0.4202; 0.5797 0.8554 0.6821; 0.6685 0.9004 0.9323; 0.8919 0.0987 0.1175; 0.8252 0.1286 0.3660; 0.8886 0.1298 0.6107; 0.8147 0.1463 0.8586; 0.8439 0.3635 0.1308; 0.9016 0.3714 0.3782; 0.8390 0.3795 0.6320; 0.9066 0.3767 0.8786; 0.9146 0.6067 0.1461; 0.8490 0.6193 0.3953; 0.9267 0.6300 0.6458; 0.8724 0.6256 0.8966; 0.8333 0.8442 0.1714; 0.9220 0.8687 0.4035; 0.8503 0.8807 0.6598; 0.9310 0.8640 0.9133"}}, "notes_on_the_results": {"doubts": ["The cell that is listed as the best-oriented polar phase is strongly distorted, and lies 28% of the way to the tetragonal phase."]}, "run_times": ["one phase's search with PET-MAD, and its r²SCAN+rVV10 relaxations in our DFT code, 5 runs (94 atoms): 1,206 to 2,253 s each on 4 vCPUs (AMD EPYC).", "one phase's search with PET-MAD, and its r²SCAN+rVV10 relaxations in our DFT code, 5 runs (94 atoms): 1,800 to 3,860 s each on 8 vCPUs (AMD EPYC).", "tighter r²SCAN+rVV10 relaxations of the phases in our DFT code, 4 runs (94 atoms): 47 to 61 s each on 8 vCPUs (AMD EPYC, AMD EPYC 9755).", "one phase's r²SCAN+rVV10 relaxations in our DFT code as a clamped film, with starts and steps from PET-MAD, 5 runs (94 atoms): 153 to 464 s each on 8 vCPUs (AMD EPYC, AMD EPYC 9755, Intel Xeon).", "r²SCAN+rVV10 single points in our DFT code, with a search for lower electronic states and Bader charges (94 atoms): 718 s on 8 vCPUs (AMD EPYC 9755).", "the phases, bands and saddle relaxed again in r²SCAN, in our DFT code, with steps from PET-MAD (94 atoms): 260 s on 8 vCPUs (AMD EPYC 9755).", "tighter r²SCAN relaxations of the phases in our DFT code (94 atoms): 197 s on 8 vCPUs (AMD EPYC 9755).", "r²SCAN single points in our DFT code, with a search for lower electronic states (94 atoms): 270 s on 8 vCPUs (AMD EPYC 9755).", "the phases, bands and saddle relaxed again in PBEsol, in our DFT code, with steps from PET-MAD (94 atoms): 171 s on 8 vCPUs (AMD EPYC 9755).", "tighter PBEsol relaxations of the phases in our DFT code (94 atoms): 128 s on 8 vCPUs (AMD EPYC 9755).", "PBEsol single points in our DFT code, with a search for lower electronic states (94 atoms): 58 s on 8 vCPUs (AMD EPYC 9755).", "the phases, bands and saddle relaxed again in LDA, in our DFT code, with steps from PET-MAD (94 atoms): 218 s on 8 vCPUs (AMD EPYC 9755).", "tighter LDA relaxations of the phases in our DFT code (94 atoms): 106 s on 8 vCPUs (AMD EPYC 9755).", "LDA single points in our DFT code, with a search for lower electronic states (94 atoms): 48 s on 8 vCPUs (AMD EPYC 9755).", "HSE06 single points in our DFT code, with a search for lower electronic states (94 atoms): 24 s on one H100."]}